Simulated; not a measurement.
{"formula": "HfNbAg", "space_group": "P4/nmm", "property": "plasma frequency and Fermi velocity", "method": {"name": "r²SCAN", "program": "The DFT code and BoltzTraP2 26.3.1", "known_error": "In our tests on 28 metals, its plasma frequencies missed the measured ones by 13% in the median and were mostly too high, most of all in the magnets Fe and FeSn, at 1.7 and 2.6 times the measured."}, "notes": ["BoltzTraP2 interpolated the bands from 180 irreducible k-points. The sums over the Fermi surface are at 300 K, without spin–orbit coupling. The plasma frequency is Drude's, unscreened. All electrons are taken to have one mean free path λ, which isn't calculated. Correlations that make electrons heavier are left out."], "values": {"plasma_frequency_eV": 4.94, "rms_fermi_velocity_1e5_m_per_s": 4.77, "resistivity_times_mean_free_path_1e-16_ohm_m2": 9.99, "lowest_plasma_frequency_eV": 3.81, "highest_plasma_frequency_eV": 5.42, "resistivity_times_mean_free_path_along_best_axis_1e-16_ohm_m2": 8.14, "resistivity_times_mean_free_path_along_worst_axis_1e-16_ohm_m2": 18.4}, "structure": {"origin_choice": 2, "cell": {"a": 3.409, "c": 9.728}, "sites": [["Hf", "2c", 0.25, 0.25, 0.2459], ["Nb", "2c", 0.25, 0.25, 0.5772], ["Ag", "2c", 0.25, 0.25, 0.9227]], "relaxed_in": "r²SCAN", "starting_structure": "a calculated one from the Alexandria database"}, "ground_state": {"method": "r²SCAN", "program": "dft", "energy_above_hull_meV_per_atom": 0, "magnetic_order": "none"}, "notes_on_the_results": {"notes": ["The plasma frequency is 5.42 eV in the ab plane and 3.81 along c, with a root mean square of 4.94. On their own k-mesh, these sums have 0.77 states per eV and atom at the Fermi level.", "The resistivity times λ is 8.14 × 10⁻¹⁶ Ω m² in the ab plane and 18.4 along c, with a harmonic mean of 9.99."]}, "run_times": {"this_property": ["r²SCAN single point with band energies, 2 runs (6 atoms, 384 k-points): 12 s (bands at 84 k-points) and 21 s (bands at 180 k-points) on 4 vCPUs (AMD EPYC).", "r²SCAN single point with band energies (6 atoms, 384 k-points, bands at 320 k-points): 10 s on 16 vCPUs (AMD EPYC).", "BoltzTraP2, band interpolation and Boltzmann transport, 2 runs (6 atoms, 5 bands): 5 s (84 irreducible k-points) and 7 s (180 irreducible k-points) on 4 vCPUs (AMD EPYC).", "Together these used 5.7 vCPU-minutes."]}}